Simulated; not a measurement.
{"formula": "Ti3Pd4Sb4", "space_group": "I-42m", "property": "infrared spectrum", "method": {"name": "r²SCAN, from the harmonic vibrations at Γ and the Born charges", "program": "dft", "known_error": "In our tests of r²SCAN on 200 measured infrared and Raman lines of 41 crystals, half of the frequencies were within 1.6% and nine in ten within 7%, soft ones worst, but no intensity was compared with a measurement."}, "notes": ["By symmetry, the optical modes are 3A1 + 2B1, seen in Raman spectra alone; 5B2 + 9E, seen in both Raman and infrared spectra; and 2A2, seen in neither.", "Only a few kinds of bond are examined in naming a mode's motion, so it may also stretch others.", "The lines are at their harmonic, transverse frequencies. Stability away from Γ wasn't calculated. Intensities are areas, averaged over directions and for a mole of the formula as it's written. A relative one has the largest as 100, and is null where symmetry forbids the line. Brackets give the direction of the field that is absorbed. Only the main shares of the kinetic energy are given.", "The values leave out spin–orbit coupling."], "caution": "The crystal's structure or ground state is in some doubt; see the notes after the results.", "structure": {"cell": {"a": 6.179, "c": 12.173}, "sites": [["Ti", "2a", 0, 0, 0], ["Ti", "4d", 0, 0.5, 0.25], ["Pd", "8i", 0.2358, 0.2358, 0.1293], ["Sb", "4c", 0, 0.5, 0], ["Sb", "4e", 0, 0, 0.2635]], "relaxed_in": "r²SCAN", "starting_structure": "a calculated one from the Open Quantum Materials Database"}, "values": {"infrared_active_lines": 14, "strongest_line_cm-1": 229, "its_intensity_km_per_mol": 1341, "total_intensity_km_per_mol": 2559, "highest_polar_longitudinal_frequency_cm-1": 253, "lines": [{"frequency_cm-1": 93, "symmetry": "E (⊥ c)", "relative_intensity": 0, "raman_active": true, "kinetic_energy": "Sb 62%, Pd 38%"}, {"frequency_cm-1": 96, "symmetry": "A1", "relative_intensity": null, "raman_active": true, "kinetic_energy": "Sb 67%, Pd 33%"}, {"frequency_cm-1": 100, "symmetry": "E (⊥ c)", "relative_intensity": 0, "raman_active": true, "kinetic_energy": "Pd 57%, Sb 43%"}, {"frequency_cm-1": 104, "symmetry": "A2", "relative_intensity": null, "raman_active": false, "kinetic_energy": "Sb 50%, Pd 50%"}, {"frequency_cm-1": 129, "symmetry": "E (⊥ c)", "relative_intensity": 0, "raman_active": true, "kinetic_energy": "Sb 83%"}, {"frequency_cm-1": 134, "symmetry": "B2 (∥ c)", "relative_intensity": 0, "raman_active": true, "kinetic_energy": "Sb 78%"}, {"frequency_cm-1": 147, "symmetry": "B1", "relative_intensity": null, "raman_active": true, "kinetic_energy": "Pd 96%", "motion": "stretches Pd–Sb"}, {"frequency_cm-1": 165, "symmetry": "B2 (∥ c)", "relative_intensity": 4, "raman_active": true, "kinetic_energy": "Pd 78%", "motion": "stretches Pd–Sb"}, {"frequency_cm-1": 167, "symmetry": "E (⊥ c)", "relative_intensity": 0, "raman_active": true, "kinetic_energy": "Sb 40%, Pd 39%, Ti 21%", "motion": "stretches Pd–Sb"}, {"frequency_cm-1": 169, "symmetry": "A1", "relative_intensity": null, "raman_active": true, "kinetic_energy": "Pd 99%", "motion": "stretches Pd–Sb"}, {"frequency_cm-1": 172, "symmetry": "E (⊥ c)", "relative_intensity": 2, "raman_active": true, "kinetic_energy": "Sb 39%, Ti 35%, Pd 26%", "motion": "stretches Pd–Sb"}, {"frequency_cm-1": 190, "symmetry": "B2 (∥ c)", "relative_intensity": 4, "raman_active": true, "kinetic_energy": "Sb 46%, Pd 44%", "motion": "stretches Pd–Sb"}, {"frequency_cm-1": 197, "symmetry": "A2", "relative_intensity": null, "raman_active": false, "kinetic_energy": "Pd 50%, Sb 50%", "motion": "stretches Pd–Sb"}, {"frequency_cm-1": 199, "symmetry": "E (⊥ c)", "relative_intensity": 15, "raman_active": true, "kinetic_energy": "Sb 48%, Pd 46%", "motion": "stretches Pd–Sb"}, {"frequency_cm-1": 202, "symmetry": "A1", "relative_intensity": null, "raman_active": true, "kinetic_energy": "Pd 68%, Sb 32%", "motion": "stretches Pd–Sb"}, {"frequency_cm-1": 229, "symmetry": "E (⊥ c)", "relative_intensity": 100, "raman_active": true, "kinetic_energy": "Ti 70%, Pd 26%"}, {"frequency_cm-1": 230, "symmetry": "B2 (∥ c)", "relative_intensity": 55, "raman_active": true, "kinetic_energy": "Ti 70%, Pd 25%"}, {"frequency_cm-1": 233, "symmetry": "B1", "relative_intensity": null, "raman_active": true, "kinetic_energy": "Ti 96%"}, {"frequency_cm-1": 241, "symmetry": "B2 (∥ c)", "relative_intensity": 0, "raman_active": true, "kinetic_energy": "Ti 82%"}, {"frequency_cm-1": 246, "symmetry": "E (⊥ c)", "relative_intensity": 2, "raman_active": true, "kinetic_energy": "Ti 66%, Sb 17%, Pd 17%"}, {"frequency_cm-1": 249, "symmetry": "E (⊥ c)", "relative_intensity": 7, "raman_active": true, "kinetic_energy": "Ti 75%, Sb 18%"}]}, "ground_state": {"method": "r²SCAN", "program": "dft", "energy_above_hull_meV_per_atom": 0, "magnetic_order": "none"}, "notes_on_the_results": {"notes": ["The Born charges, as means over directions and each element's atoms, are 2.65 for Ti, −3.15 for Pd and 1.16 for Sb. A line's dipole needn't follow from the mean Born charges, since their principal values run from 0.72 to 1.60 for Sb.", "The remaining notes are on the crystal's structure and ground state.", "Without spin–orbit coupling, a narrow gap in r²SCAN of a compound of Sb, Te, Hg or Tl can be too wide as well as too narrow."]}, "run_times": {"this_property": ["r²SCAN DFPT Γ-point phonons, permittivity and Born charges with their ground state (11 atoms, 5×5×5 k-mesh, further k-points of its own for the field's response): 6 s on one H100 GPU."]}}